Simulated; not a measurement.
{"formula": "La3AgAl3Ge2", "space_group": "P-62m", "property": "optical response and colour of a metal", "method": {"name": "r²SCAN", "program": "dft", "known_error": "In our tests on 21 metals, its reflectance near 633 nm missed the measured one by 4 percentage points in the median, but by 19 to 28 in copper, TiN and AuAl₂, and in an earlier test by 38 in VN."}, "notes": ["The spectrum is that of independent particles, without local fields or spin–orbit coupling. The free electrons' damping isn't calculated, but taken as 0.1 eV. The transitions between bands are smeared by 0.1 eV, and their lifetimes, which would smooth peaks and dips, are left out.", "A reflectance is a flat surface's at normal incidence, and the colour is that of its mirror reflection in daylight. They and ε are means over polarisations. The film is free-standing and has that mean ε, and the sunlight is AM1.5G. The sphere is far smaller than the wavelength, and a value for a range is a mean over photon energy. The dip is the lowest clear local minimum from 390 to 750 nm, and its place is only rough.", "r²SCAN misplaces the f levels of La, so the transitions from or to them are unreliable.", "The lowest plasmon is taken as the first energy at which ε₁ rises through zero with an ε₂ under 2, or under 5 if that zero is sharp. The strongest peak of energy loss can lie far higher. Over 8 eV ε₁ often grazes zero, so the plasmon can be many eV wide, and another zero could have counted. Its energy hasn't been tested against measurement."], "structure": {"cell": {"a": 7.363, "c": 4.479}, "sites": [["La", "3f", 0.4147, 0, 0], ["Ag", "1a", 0, 0, 0], ["Al", "3g", 0.7727, 0, 0.5], ["Ge", "2d", "1/3", "2/3", 0.5]], "relaxed_in": "r²SCAN", "starting_structure": "a calculated one from the Alexandria database"}, "values": {"unscreened_plasma_energy_of_free_electrons_eV": 2.59, "least_unscreened_plasma_energy_over_polarisations_eV": 2.0, "polarisation_of_plasmon_and_onset": "across c", "lowest_plasmon_eV": 13.41, "interband_onset_eV": null, "reflectance_percent": {"450 nm": 55, "550 nm": 59, "633 nm": 56, "650 nm": 57}, "permittivity_at_633_nm": {"ε1": 2.0, "ε2": 25}, "dip_in_reflectance": {"wavelength_nm": 610, "reflectance_percent": 55}, "interband_ε2": {"0.5 eV": 29, "0.75 eV": 28, "1 eV": 42, "1.25 eV": 35, "1.5 eV": 29, "2 eV": 25, "3 eV": 17, "5 eV": 7.0}, "colour_CIELAB": {"L*": 80, "a*": -2, "b*": 2, "C*": 3}, "sunlight_absorbed_by_an_opaque_piece_percent": 42, "daylight_through_a_10_nm_film_percent": 18, "width_of_hyperbolic_range_eV": 0.0, "absorption_of_a_small_sphere_in_water_um2_per_um3": {"400 to 700 nm": 12, "700 to 1350 nm": 3.7}, "mean_interband_ε2_from_800_to_2500_nm": 33}, "ground_state": {"method": "r²SCAN", "program": "dft", "energy_above_hull_meV_per_atom": 63, "magnetic_order": "none"}, "notes_on_the_results": {"notes": ["The free electrons' plasma energy is 2.59 eV (2.8 across c and 2.0 along c). The plasmon is given for light polarised across c, where the crystal conducts best. That polarisation's ε₁ first rises through zero at 0.43 eV, but with an ε₂ of 50 that is too damped to count as a plasmon. The lowest zero that is sharp, or has little loss, is the plasmon at 13.41 eV.", "Up to 8 eV, the mean ε₂ of the transitions between bands has a local peak of 44 at 1.1 eV. For light polarised across c, the ε₂ of the transitions between bands is already over 1 at 0.3 eV, the lowest energy that is looked at, so no onset is given. A clear window, in which it stays under 1 just above the plasmon, is looked for only where the plasmon lies under 5 eV.", "At 633 nm, depending on the polarisation, it reflects 59% across c and 50% along c, a contrast of 8 points by the unrounded values.", "The absorption of a small sphere of it in water has no strong, clear peak between 0.5 and 5 eV, but rises to 77 μm² per μm³ by 5 eV. The sphere's plasmon needs ε₁ near −3.5 and a small ε₂.", "From 2.33 eV to 3.09 eV, ε₁ is negative for one polarisation and positive for another, and that is the widest of several such stretches. But to count as hyperbolic it has to be larger in size than ε₂ in both, and no such range is 0.05 eV wide. Within that stretch it comes nearest at 2.84 eV, where ε is −5.8 + 18i across c and 4.0 + 15i along c."]}, "run_times": {"this_property": ["r²SCAN single point with independent-particle optics (9 atoms, 360 k-points, 142 bands, k·p interpolation between the k-points): 2.0 min on 4 vCPUs (Intel Xeon)."]}}